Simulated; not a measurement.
{"formula": "CeRhAl4Si2", "space_group": "P4/mmm", "property": "altermagnetism and spin splitting", "method": {"name": "r²SCAN", "program": "dft", "known_error": "Its classing of a given order agreed with a second analysis for all 137 antiferromagnets in our tests, so it is as sure as the calculated order and structure."}, "notes": ["In the calculated order, spins are opposed in half of the Ce–Ce pairs at 4.22 Å and in all at 5.97 Å. The real crystal's pattern can be another.", "The remaining notes are on the crystal's structure and ground state.", "r²SCAN leaves the 4f electron of trivalent Ce at the Fermi level, which can make an insulator a metal. A partly filled 4f shell has several states in r²SCAN, and a calculation can end in one that is up to 0.1 eV per atom above the lowest.", "r²SCAN can give a metal moments that are too large, or that the real one lacks, and can choose the wrong order."], "caution": "The crystal's structure or ground state is in some doubt; see the notes after the results.", "values": {"is_altermagnet": false, "largest_spin_moment_within_a_sphere_μB": 0.92}, "measured": ["Measured: ordered moment 1.14 μB (for Ce, at 3.2 K, by neutron diffraction, on a powder).", "Measured: ordered moment 1.14 μB (tetragonal KCu4S3 type, for Ce, 3.2 K, neutron powder diffraction)."], "structure": {"cell": {"a": 4.223, "c": 7.99}, "sites": [["Ce", "1a", 0, 0, 0], ["Rh", "1b", 0, 0, 0.5], ["Al", "4i", 0, 0.5, 0.332], ["Si", "2h", 0.5, 0.5, 0.1431]], "relaxed_in": "r²SCAN", "starting_structure": "a calculated one from the Materials Project"}, "ground_state": {"method": "r²SCAN", "program": "dft", "energy_above_hull_meV_per_atom": 0, "magnetic_order": "antiferromagnetic", "kind_of_order_is_decided_in_this_method": false}, "notes_on_the_results": {"notes": ["It isn't an altermagnet, since a translation takes one spin's atoms to the other's, which makes the two spins' bands the same at every k-point. None of the orders that were searched is one.", "The remaining notes are on the crystal's structure and ground state.", "The magnetic order is undecided, since the lowest states are too close to rank with confidence.", "In its magnetic order, a distortion strains the crystal by up to 0.5%, which is averaged out in the structure that is given."]}}